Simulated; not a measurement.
{"formula": "Li5Ni5Sn2O12", "space_group": "C2", "property": "band gap", "method": {"name": "HSE06, without phonons or spin–orbit coupling, but for the values that name the coupling", "program": "dft", "known_error": "In our tests on 44 magnetic insulators of 3d metals, HSE06 missed the measured gap, mostly an edge of absorption, by 0.7 eV on average, and was usually too wide."}, "notes": ["Whether the gap is direct is judged in the zone of the magnetic cell, which is twice as large as the crystal's primitive cell and folds its bands.", "That is with the moments along c, and is only an estimate, since a magnet's band edges may be other states in the two methods.", "The remaining notes are on the crystal's structure and ground state.", "r²SCAN+U can choose the wrong magnetic order, or give one to a crystal that really has none."], "values": {"band_gap_eV": 1.96, "gap_type": "indirect, but nearly direct", "least_direct_gap_eV": 1.99, "band_gap_with_spin_orbit_eV": 1.96, "sizes_of_the_largest_moments_within_atomic_spheres_μB": {"Ni": 1.69, "O": 0.13}}, "structure": {"cell": {"a": 5.155, "b": 8.952, "c": 9.855, "beta": 100.76}, "sites": [["Li", "2a", 0, 0, 0], ["Li", "4c", 0.2482, 0.4755, 0.2511], ["Li", "4c", 0.2485, 0.8381, 0.2456], ["Ni", "2a", 0, 0.3352, 0], ["Ni", "2b", 0, 0.4912, 0.5], ["Ni", "2b", 0, 0.8249, 0.5], ["Ni", "4c", 0.2489, 0.1599, 0.2474], ["Sn", "2a", 0, 0.668, 0], ["Sn", "2b", 0, 0.1581, 0.5], ["O", "4c", 0.1081, 0.4962, 0.8831], ["O", "4c", 0.113, 0.1817, 0.886], ["O", "4c", 0.123, 0.6571, 0.38], ["O", "4c", 0.1259, -0.0018, 0.3767], ["O", "4c", 0.1248, 0.8208, 0.8735], ["O", "4c", 0.1282, 0.3199, 0.3798]], "relaxed_in": "r²SCAN+U (U = 2.4 eV on Ni)", "starting_structure": "a calculated one from the Materials Project"}, "ground_state": {"method": "r²SCAN+U", "program": "dft", "energy_above_hull_meV_per_atom": 16, "band_gap_eV": 0.71, "band_gap_with_spin_orbit_eV": 0.71, "magnetic_order": "antiferromagnetic"}, "notes_on_the_results": {"notes": ["Spin–orbit coupling doesn't change the gap in r²SCAN+U on this structure, and so is taken not to change HSE06's."]}, "run_times": {"this_property": ["HSE06 single point with band energies (48 atoms, 16 k-points, bands at 6 k-points, spin-polarised): 2.0 min on 32 vCPUs (AMD EPYC)."]}}